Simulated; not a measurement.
{"property": "adsorption energy", "adsorbate": "Cl", "adsorbate_name": "chlorine atom", "adsorbate_formula": "Cl", "surface": "bare RuO₂(110)", "series": ["Adsorption of single atoms on bare RuO₂(110), changing the element", "Adsorption of Cl on the bare (110) faces of rutile oxides, changing the metal"], "definition": "The energy of the slab with one adsorbate, less those of the relaxed clean slab and the free adsorbate, so that a negative one means binding. It has no zero-point, thermal or spin–orbit term.", "method": "Plane-wave PAW DFT, with a dipole correction and Gaussian smearing of 0.2 eV, extrapolated to none. r²SCAN+rVV10 relaxed the slabs at a cutoff of 570 eV with a shifted 2×2 mesh, and their energies are single points with a Γ-centred 3×3 mesh. rev-vdW-DF2, vdW-DF2 and RPBE each relaxed the lowest structure and its references again, with no search of its own (so a looser form may be lower in it) and with the slab scaled to its own lattice, at 510 eV (570 for vdW-DF2). The free adsorbate is in a box, at Γ with 0.01 eV of smearing. The DFT code's cutoffs are the middle of a smooth edge, and its single points have its search for lower electronic states. Its runs with the adsorbate are spin-polarised, with a free moment.", "slab": "The slab was cut from the bulk crystal, with 3 trilayers. The lowest is held at the bulk's places. Its cell has 72 O and 36 Ru, and one adsorbate on one side, which is 0.85 per nm².", "search": "The learned potential PET-MAD with D3 and another learned potential proposed poses from 128 starts and 8 further moves. DFT took a few steps in 5 trials, and went on to relax 3. The search didn't look for reactions with the surface or for sites beneath it, which may lie lower. Starts were put in contact, so a barrier may lie between the gas and a structure here.", "known_errors": "Against 5 measured energies of small molecules on RuO₂, IrO₂ and TiN, r²SCAN+rVV10 failed our check. It missed them by 0.47 eV on average (41% of their mean), mostly binding too strongly. The other methods' errors in the energies were 31% in rev-vdW-DF2, 17% in vdW-DF2 and 36% in RPBE. None of those adsorbates had Cl. Against the RPA on its own structures, on Cu, Ru, Mo and TiN, r²SCAN+rVV10 bound molecules more strongly by 0.42 eV on average (44%, in 38 cases), and atoms and radicals by 0.45 eV (12%, in 17). rev-vdW-DF2 did so by 21% and 13%. In 70 random cases, two searches that were at least as thorough as this one differed by over 0.05 eV in five (by up to 1.2 eV, or about 50%), and in a sixth only one of them found a minimum with the molecule whole. So a lower structure is missed in a few per cent or more. In 25 cases, 1.3 to 2 times the area moved the energy by 0.02 eV on average (1%), and 0.19 at most. On ten metallic faces two more held layers moved CO's and O's energies by 0.06 eV on average (2%), and by 0.13 at most.", "notes": ["This slab's lowest state is magnetic in r²SCAN+rVV10, and more weakly so in RPBE, which wasn't checked against a measurement.", "That magnetism lowers the clean slab by 2.4 eV in r²SCAN+rVV10, which is probably much exaggerated."], "adsorption_energy_eV": {"r²SCAN+rVV10": -2.98, "rev-vdW-DF2": -3.01, "vdW-DF2": -2.54, "RPBE": -2.43}, "the_same_from_half_of_Cl2_eV": {"r²SCAN+rVV10": -1.67, "rev-vdW-DF2": -1.59, "vdW-DF2": -1.41, "RPBE": -1.13}, "in_r²SCAN+rVV10": {"geometry": {"about": "A bond here is a distance within 0.4 Å of the sum of two covalent radii, or 0.3 Å with H.", "binding": "It is bonded to 1 Ru of the surface.", "bonds_to_the_surface": {"adsorbate Cl to surface Ru (which had 5 O among its neighbours)": {"ang": [2.27], "bond_index_ICOBI": [0.72]}}, "height_of_its_lowest_Cl_over_the_outermost_O_ang": 1.09, "largest_move_in_the_slab_but_for_H_ang": {"Ru": 0.17}, "shortest_distance_to_its_periodic_images_ang": 11.25}, "parts_of_the_energy_eV": {"straining_the_slab": 0.28, "joining_the_two_in_those_shapes": -3.26}, "rVV10's_term_within_the_whole_eV": -0.18, "bader_charges_e": {"net_on_the_adsorbate's_atoms": -0.43, "at_its_closest_bonds_before_and_after": {"surface Ru (which had 5 O among its neighbours)": [1.74, 1.81]}}, "work_function_clean_and_covered_eV": [5.68, 6.19], "d_band_centre_of_the_clean_site_from_the_fermi_level_eV": {"Ru": -1.33}, "moments_muB": {"free_adsorbate": 1.0, "clean_slab": 10.1, "slab_with_the_adsorbate": 9.8, "of_which_on_the_adsorbate_by_hirshfeld": -0.15, "sum_of_the_slab's_atoms'_sizes_clean_and_covered": [43.8, 44.5]}, "vibrations": {"about": "Harmonic and unscaled. The slab is fixed but for atoms bonded to the adsorbate (unless 6.5 or more times as heavy as their partner), so some modes are partly the slab's. The zero-point change is with all of it fixed. The adsorbed list has only modes with over 12% of their kinetic energy on the adsorbate. Modes against the surface are rough, and those under 100 cm⁻¹ aren't listed.", "adsorbed_per_cm": [356], "change_of_zero_point_energy_on_adsorption_eV": 0.03}, "other_relaxed_structures": [{"binding": "It is bonded to 2 Ru of the surface.", "closest_bonds": ["adsorbate Cl to surface Ru (which had 5 O among its neighbours), 2.58 Å", "adsorbate Cl to surface Ru (which had 5 O among its neighbours), 2.59 Å"], "energy_from_the_same_zero_eV": -2.37}], "structure": {"about": "In Å, from the slab's nearest atom, with z along the outward normal.", "cell_ang": [[11.253, 0.0, 0.0], [-4.165, 10.454, 0.0], [0.0, 0.0, 26.0]], "adsorbate": ["Cl 0.00 0.00 2.27"], "nearest_atoms_of_the_slab": ["Ru 0.00 0.00 0.00", "O 1.98 0.12 -0.01", "O -0.62 1.89 -0.01", "O -1.98 -0.12 -0.01", "O 0.62 -1.89 -0.01", "O 1.77 2.62 1.17", "O -1.78 -2.62 1.17", "Ru 2.56 -1.74 -0.19", "Ru -2.56 1.74 -0.19", "Ru 0.48 3.48 0.06"]}}, "as_the_other_functionals_relaxed_it": {"rev-vdW-DF2": {"lattice_longer_by_percent": 0.6, "bond_from_its_Cl_to_Ru_ang": 2.29}, "vdW-DF2": {"lattice_longer_by_percent": 3.1, "bond_from_its_Cl_to_Ru_ang": 2.34}, "RPBE": {"lattice_longer_by_percent": 1.7, "bond_from_its_Cl_to_Ru_ang": 2.32}}, "orbital_levels_from_the_vacuum_eV": {"about": "An empty level within 1.2 eV of the vacuum is left out.", "r²SCAN+rVV10": {"free_adsorbate": {"highest_filled": -8.41, "lowest_empty": -7.13}}}, "runs_below": "They are those on the slab with its adsorbate, and any that ran out of memory. The references' had like inputs, and are left out with their warnings. The first steps were stopped after six on purpose, which the DFT code can call a failure.", "run_times": ["relaxations with a learned potential, and not DFT (109 atoms): 8 s on one shared H100.", "search for poses with the learned potential PET-MAD-S 1.6.0 and D3 (109 atoms): 305 s on 16 vCPUs (Intel Xeon).", "r²SCAN+rVV10 first steps from several poses in the DFT code, 2 runs (109 atoms): 408 to 2,733 s each on 8 vCPUs (AMD EPYC, Intel Xeon).", "r²SCAN+rVV10 relaxation (109 atoms): 487 s on 8 vCPUs (AMD EPYC).", "run in the DFT code that needed more memory, 2 runs: 167 to 1,054 s each on 8 vCPUs (AMD EPYC).", "r²SCAN+rVV10 forces at displaced structures, for vibrations, in the DFT code (109 atoms): 808 s on 16 vCPUs (AMD EPYC).", "r²SCAN+rVV10 single point, 2 runs (109 atoms): 782 to 1,617 s each on 16 vCPUs (AMD EPYC, Intel Xeon).", "rev-vdW-DF2 relaxation (109 atoms): 841 s on 8 vCPUs (Intel Xeon).", "rev-vdW-DF2 single point (109 atoms): 530 s on 16 vCPUs (Intel Xeon).", "vdW-DF2 relaxation (109 atoms): 157 s on 16 vCPUs (AMD EPYC).", "vdW-DF2 single point (109 atoms): 747 s on 16 vCPUs (AMD EPYC).", "RPBE relaxation (109 atoms): 206 s on 8 vCPUs (AMD EPYC).", "RPBE single point (109 atoms): 374 s on 16 vCPUs (AMD EPYC)."]}